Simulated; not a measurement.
{"formula": "ZnSc2S4", "space_group": "Fd-3m", "property": "point defect", "of": {"defect": "Al on Zn's site"}, "method": {"name": "r²SCAN supercell at one k-point, searched from several starting structures in PBEsol, corrected for its size, and set against HSE06's band edges", "program": "VASP 6.6.1, with our DFT code for the band edges and the permittivity, and pydefect 0.10.1 for the correction", "known_error": "Twenty donors' levels were 0.15 eV from measured ones on average, but the seven deeper than 0.1 eV were 0.4 off and the worst 1.4; formation energies were 0.5 eV off for Schottky and Frenkel pairs, nearly all in halides, and a like calculation of neutral oxygen vacancies was 0.8 eV off."}, "notes": ["Charges from +1 to −1 were calculated, in a supercell of 56 atoms whose images lie 10.5 Å apart. There, at one mean-value k-point, away from Γ, VASP relaxed nine defect structures with PBEsol, and then, with r²SCAN, the best at each charge that the defect held. A relaxation stops, often at its first step in the second functional, once it is predicted to gain under 4 meV more in the first or 8 meV in the second, and that gain is counted. One that runs out of steps may have up to 50 meV left. The size correction (after Kumagai and Oba) uses a static permittivity of 15.4.", "Only the nearest neighbours are listed, so longer bonds may be left out."], "caution": "Some of these results are doubtful; see the notes after them.", "values": {"host_band_gap_eV": 1.57, "stable_charges": [1, 0], "transition_levels": [{"charges": "+1/0", "above_valence_band_eV": 1.55, "below_conduction_band_eV": 0.02, "kind": "shallow donor"}], "formation_energy_with_fermi_level_at_valence_band_top_eV": {"+1": -1.83, "0": -0.28}, "formation_energy_with_fermi_level_in_mid_gap_eV": -1.04, "growth_for_these_energies": {"favours_the_defect": "most", "chemical_potentials_from_elements_at_0_K_eV": {"Al": -0.35, "Zn": -0.05}, "in_equilibrium_with": ["solid Sc₂S₃ from the Materials Project", "solid ZnS from the Materials Project", "solid Sc₃S₄ (structure by analogy)", "solid ZnAl₂S₄ from the Materials Project"]}}, "structure": {"origin_choice": 2, "cell": {"a": 10.491}, "sites": [["Zn", "8a", 0.125, 0.125, 0.125], ["Sc", "16d", 0.5, 0.5, 0.5], ["S", "32e", 0.2545, 0.2545, 0.2545]], "relaxed_in": "r²SCAN", "starting_structure": "a calculated one from the Materials Project"}, "ground_state": {"method": "r²SCAN", "program": "our DFT code", "energy_above_hull_meV_per_atom": 3, "magnetic_order": "none"}, "notes_on_the_results": {"notes": ["Its formation energy is below zero at every Fermi level, so either the crystal takes up this defect in bulk, or a competing phase that would limit it isn't listed.", "Aligned by the mean electrostatic potential, HSE06's valence-band top lies 0.35 eV below r²SCAN's, and its conduction-band bottom 0.28 eV above r²SCAN's, whose gap is 0.94 eV with the supercell's settings. Unless it is said below, a deep level stays put while those edges move, so its depth changes by that edge's shift.", "The level (+1/0) is shallow: no deeper state of its electron was found by a search that began in PBEsol, and a hydrogen-like model with a calculated band mass of 0.32 free-electron masses binds it by roughly 0.018 eV.", "At a charge of +1, it has 4 S at 2.29 Å, where Zn had 4 S at 2.35 Å.", "These energies put the crystal 3 meV per atom above its competing phases of other formulas, which is within the functional's error, so it is taken as level with them, which narrows the chemical potentials' range or fixes them.", "At a charge of −1 the extra electrons spread widely from each of the search's usual starting structures that settled in PBEsol, whose conduction band lies too low. So three distorted starting structures were relaxed again at a k-point where that band lies 0.83 eV higher. None gave a settled structure with those electrons localised in the gap. A DX centre isn't ruled out.", "The remaining notes are on the crystal's structure and ground state.", "Learned potentials relaxed some other structures of this formula and put them higher, and DFT didn't calculate them, so one may still be lower.", "At its size, the gap in r²SCAN is typically 20 to 40% too narrow, by our tests, and can be under half the real one."]}, "run_times": {"this_property": ["Our DFT code, r²SCAN single point (14 atoms, 3×3×3 k-mesh): 7 s on 4 vCPUs (AMD EPYC).", "Our DFT code, HSE06 single point (14 atoms, 4×4×4 k-mesh): 33 s on 16 vCPUs (AMD EPYC).", "Our DFT code, r²SCAN single point with band energies (14 atoms, 4×4×4 k-mesh, bands at 4 k-points): 10 s on 4 vCPUs (AMD EPYC).", "Our DFT code, r²SCAN DFPT Γ-point phonons, permittivity and Born charges with their ground state (14 atoms, 5×5×5 k-mesh, further k-points of its own for the field's response): 49 s on 16 vCPUs (AMD EPYC).", "pydefect, finite-size charge corrections, 8 runs: 2 to 3 s each on 4 vCPUs (Intel Xeon), summing to 19 s.", "Its runs, timed or not, include those on the perfect crystal, and any on an element, but not those behind its hull of competing phases."]}}